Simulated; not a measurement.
{"formula": "GdBiBr6", "space_group": "C2", "property": "electric field gradients and quadrupole couplings", "method": {"name": "r²SCAN+rVV10", "program": "dft", "known_error": "In our tests on 74 crystals, none a known magnet or with a U, 83 quadrupole couplings lay typically 10% from the measured ones, but small ones can be far off, and in four salts with nearly degenerate d orbitals Fe's Mössbauer splittings were mostly 1.6 to 3 times too large."}, "notes": ["The gradients are for atoms at rest. Vzz is the tensor's principal value of largest size. A coupling is the size of eQVzz/h, for the isotope's tabulated quadrupole moment Q (Stone, IAEA, INDC(NDS)-0833, 2021, and for Bi arXiv:2503.19488). A site's number counts its element's sites in the structure's order. The gradients are calculated with harder PAW data than usual, which can change the gradients at elements other than Bi by about a tenth.", "Spin–orbit coupling is left out, which can move the gradients at and beside Gd and Bi. In our tests it moved some heavy elements' by next to nothing, and Bi's in Bi₂Se₃ by over half.", "The gradient at Gd is less sure than the known error says: in our tests on three metals, Gd's was 0.4 to 1.6 times the measured one.", "The gradients are those of the magnetic state, whose order, uneven filling of the orbitals or slight distortion can give a site a gradient or an asymmetry that the structure's symmetry forbids. Where it makes a site's atoms differ, the largest is given. An NQR line leaves out the hyperfine field of that order, which would split it.", "The remaining notes are on the crystal's structure and ground state.", "Without spin–orbit coupling, the gap in r²SCAN+rVV10 of a compound of Pb, Bi or Po can be far wider than the real one, as it is in PbTe and Bi₂Te₃.", "With spin–orbit coupling a gap in r²SCAN+rVV10 is usually too narrow, so it needn't be nearer the real one than the gap without.", "r²SCAN+rVV10 can choose the wrong magnetic order, or give one to a crystal that really has none."], "caution": "Some of these results are doubtful; see the notes after them.", "values": {"sites": {"Gd": {"Vzz_1e21_V_per_m2": 1.7, "asymmetry": 0.06, "isotope": "155Gd", "quadrupole_coupling_size_MHz": 52.3, "highest_NQR_line_MHz": 26.1}, "Bi": {"Vzz_1e21_V_per_m2": 0.179, "asymmetry": 0.84, "Vzz_axis": "at 51° to its shortest bond (to Br)", "isotope": "209Bi", "quadrupole_coupling_size_MHz": 1.83, "highest_NQR_line_MHz": 0.287}, "Br1": {"Vzz_1e21_V_per_m2": 18.9, "asymmetry": 0.75, "isotope": "79Br", "quadrupole_coupling_size_MHz": 141, "highest_NQR_line_MHz": 76.9}, "Br2": {"Vzz_1e21_V_per_m2": 19.0, "asymmetry": 0.76, "isotope": "79Br", "quadrupole_coupling_size_MHz": 142, "highest_NQR_line_MHz": 77.5}, "Br3": {"Vzz_1e21_V_per_m2": 19.0, "asymmetry": 0.75, "isotope": "79Br", "quadrupole_coupling_size_MHz": 142, "highest_NQR_line_MHz": 77.4}}}, "structure": {"cell": {"a": 7.165, "b": 12.389, "c": 6.781, "beta": 110.47}, "sites": [["Gd", "2a", 0, 0, 0], ["Bi", "2a", 0, 0.6673, 0], ["Br", "4c", 0.2426, 0.0036, 0.7485], ["Br", "4c", 0.2378, 0.8358, 0.2579], ["Br", "4c", 0.2482, 0.661, 0.7477]], "relaxed_in": "r²SCAN+rVV10", "starting_structure": "a calculated one from the Open Quantum Materials Database"}, "ground_state": {"method": "r²SCAN+rVV10", "program": "dft", "energy_above_hull_meV_per_atom": 13, "magnetic_order": "ferromagnetic", "kind_of_order_is_decided_in_this_method": false}, "notes_on_the_results": {"notes": ["By Löwdin's projections, Bi's p orbital along the axis of Vzz holds 0.66 electrons, and the two across it 0.67 each on average. These counts move charge from anions to cations, so they compare only between sites with like neighbours, and to about 0.03 electron. In our tests an imbalance of under 0.2 electron followed the gradient poorly.", "Where the asymmetry is near 1, Vzz's sign and axis say little.", "The remaining notes are on the crystal's structure and ground state.", "The magnetic order is undecided, since the lowest states are too close to rank with confidence."]}, "run_times": {"this_property": ["r²SCAN+rVV10 single point with electric field gradients (8 atoms, 160 k-points, spin-polarised, 800 eV cutoff): 3.4 min on 16 vCPUs (Intel Xeon).", "r²SCAN+rVV10 single point (8 atoms, 160 k-points, spin-polarised): 83 s on 16 vCPUs (Intel Xeon).", "Together these used 76 vCPU-minutes."]}}